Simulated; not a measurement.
{"series": "Capture at the levels of Sb_Si in orthorhombic Si₂N₂O", "what_changes": "the charge", "about": "These values are gathered from the members' own records, and the series may have further members that aren't given here. A pair of members is compared in the methods that have both. The methods disagree on it if two put it in opposite orders, each by more than any stated margin, and it's otherwise too close to tell if one is within that margin. Signs are counted likewise. A percentage is null where the mean size is within the margin. Agreement between methods doesn't show that they're right.", "quantities": [{"quantity": "the level above the valence band, in eV", "methods_and_checks": ["DFT, in supercells of 120 to 224 sites, with the screened hybrid HSE06, r²SCAN with 1/ε∞ of exact exchange (DD-r²SCAN), the middle-range hybrid HISS and plain r²SCAN. Each has its own band edges and its own curves, along the line between the two charges' minima. A small v is a vacancy. HSE06's levels passed their lab check, missing 55 measured ones, mostly in Si, Ge and GaN, by 0.13 eV on average (10% of the gap), while HISS's and r²SCAN's failed it. HSE06's differences within a host missed by 0.14 eV, nearly their own mean size, its only three in oxides were about 0.4 eV too shallow, and no gate oxide or silicon nitride was checked."], "members": [{"member": "(+1/0)", "note": "Its own record has further notes.", "HSE06": 3.16, "DD-r²SCAN": 4.04, "HISS": 3.83, "r²SCAN": 2.39}, {"member": "(0/-1)", "HSE06": 3.28, "DD-r²SCAN": 4.25, "HISS": 3.86, "r²SCAN": 2.64}, {"member": "(-1/-2)", "note": "-2 is never the stable charge. Its own record has further notes. The search for starts, in HSE06 or r²SCAN, met a state well under its own lowest Sb_Si(-2), at this charge or another, in which the host had rearranged further or another defect had formed. That state wasn't taken as a start.", "HSE06": 5.81, "DD-r²SCAN": 6.8, "HISS": 6.54, "r²SCAN": 5.1}], "agreement": {"margin": 0.03, "all methods": {"on_each_member's_sign": {"agree": 3, "disagree": 0}, "on_each_pair's_order": {"disagree": 0}}, "DD-r²SCAN against HSE06": {"on_each_member's_sign": {"agree": 3, "disagree": 0}, "on_each_pair's_order": {"agree": 3, "disagree": 0}, "mean_difference": 0.947, "mean_absolute_difference_as_percent_of_the_mean_size": 23.2, "mean_absolute_difference_in_changes_between_members_as_percent_of_their_mean_size": 4.2}, "HISS against HSE06": {"on_each_member's_sign": {"agree": 3, "disagree": 0}, "on_each_pair's_order": {"disagree": 0}, "mean_difference": 0.66, "mean_absolute_difference_as_percent_of_the_mean_size": 16.2, "mean_absolute_difference_in_changes_between_members_as_percent_of_their_mean_size": 5.7}, "r²SCAN against HSE06": {"on_each_member's_sign": {"agree": 3, "disagree": 0}, "on_each_pair's_order": {"agree": 3, "disagree": 0}, "mean_difference": -0.707, "mean_absolute_difference_as_percent_of_the_mean_size": 17.3, "mean_absolute_difference_in_changes_between_members_as_percent_of_their_mean_size": 4.9}}}, {"quantity": "the mean of the two charges' relaxation energies, in eV", "methods_and_checks": ["DFT, in supercells of 120 to 224 sites, with the screened hybrid HSE06, r²SCAN with 1/ε∞ of exact exchange (DD-r²SCAN), the middle-range hybrid HISS and plain r²SCAN. Each has its own band edges and its own curves, along the line between the two charges' minima. A small v is a vacancy. These missed their lab check: 20 in HSE06, mostly in GaN, were too large by 0.17 eV on average (53% of their mean), as an offset and not a factor, though changes within a host were good to 28%."], "members": [{"member": "(+1/0)", "note": "Its own record has further notes.", "HSE06": 1.73, "DD-r²SCAN": 1.91, "HISS": 1.94, "r²SCAN": 1.64}, {"member": "(0/-1)", "HSE06": 1.31, "DD-r²SCAN": 1.38, "HISS": 1.41}, {"member": "(-1/-2)", "note": "-2 is never the stable charge. Its own record has further notes.", "HSE06": 1.61, "DD-r²SCAN": 1.69, "HISS": 1.7, "r²SCAN": 1.56}]}, {"quantity": "the classical barrier to capturing an electron, in eV, where the level is in the gap and the curves give one under 2.5", "methods_and_checks": ["DFT, in supercells of 120 to 224 sites, with the screened hybrid HSE06, r²SCAN with 1/ε∞ of exact exchange (DD-r²SCAN), the middle-range hybrid HISS and plain r²SCAN. Each has its own band edges and its own curves, along the line between the two charges' minima. A small v is a vacancy. These missed their lab check: half of 16 in HSE06 were 0.12 to 2.3 eV where the measured activation energy is under 0.09, so a high one doesn't show that the real capture is slow."], "members": [{"member": "(+1/0)", "note": "Its own record has further notes. HSE06's is not found, as the level stops moving."}, {"member": "(0/-1)"}, {"member": "(-1/-2)", "note": "-2 is never the stable charge. Its own record has further notes.", "DD-r²SCAN": 0.04}]}, {"quantity": "the classical barrier to capturing a hole, in eV, where the level is in the gap and the curves give one under 2.5", "methods_and_checks": ["DFT, in supercells of 120 to 224 sites, with the screened hybrid HSE06, r²SCAN with 1/ε∞ of exact exchange (DD-r²SCAN), the middle-range hybrid HISS and plain r²SCAN. Each has its own band edges and its own curves, along the line between the two charges' minima. A small v is a vacancy. These missed their lab check: half of 16 in HSE06 were 0.12 to 2.3 eV where the measured activation energy is under 0.09, so a high one doesn't show that the real capture is slow."], "members": [{"member": "(+1/0)", "note": "Its own record has further notes."}, {"member": "(0/-1)", "note": "HSE06's rests on an extended curve."}, {"member": "(-1/-2)", "note": "-2 is never the stable charge. Its own record has further notes. HSE06's is over 2.5."}]}]}